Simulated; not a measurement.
{"formula": "BiInS3", "space_group": "Pnma", "property": "point defect", "of": {"defect": "F on S's site", "site": ["S", "4c", 0.4965, 0.25, 0.1153]}, "method": {"name": "HSE06 supercell at one k-point, with the atoms held where r²SCAN+rVV10 left them after a search in PBEsol, and corrected for its size", "program": "VASP 6.6.1, with our DFT code for the band gap and the permittivities, and pydefect 0.10.1 for the correction", "known_error": "Twenty donors' levels were 0.13 eV from measured ones on average, but the eight deeper than 0.1 eV were 0.3 off and the worst 1.2."}, "notes": ["Only the nearest neighbours are listed, so longer bonds may be left out.", "A shallow level's depth isn't the hybrid's own, since the model takes its mass and permittivity from the study in r²SCAN.", "The remaining notes are on the crystal's structure and ground state.", "Without spin–orbit coupling, the gap in r²SCAN+rVV10 of a compound of Pb, Bi or Po can be far wider than the real one, as it is in PbTe and Bi₂Te₃.", "With spin–orbit coupling a gap in r²SCAN+rVV10 is usually too narrow, so it needn't be nearer the real one than the gap without."], "caution": "Some of these results are doubtful; see the notes after them.", "values": {"host_band_gap_eV": 2.17, "stable_charges": [1, 0], "transition_levels": [{"charges": "+1/0", "above_valence_band_eV": 2.17, "below_conduction_band_eV": 0.0, "kind": "shallow donor"}]}, "structure": {"cell": {"a": 9.333, "b": 3.903, "c": 13.11}, "sites": [["Bi", "4c", 0.0166, 0.25, 0.155], ["In", "4c", 0.1571, 0.25, 0.5428], ["S", "4c", 0.1605, 0.25, 0.9776], ["S", "4c", 0.3053, 0.25, 0.7095], ["S", "4c", 0.4965, 0.25, 0.1153]], "relaxed_in": "r²SCAN+rVV10", "starting_structure": "a calculated one from the Alexandria database"}, "ground_state": {"method": "r²SCAN+rVV10", "program": "our DFT code", "energy_above_hull_meV_per_atom": 0, "magnetic_order": "none"}, "notes_on_the_results": {"notes": ["Charges from +1 to −1 were calculated, in a supercell of 60 atoms whose images lie 10.1 Å apart. There, at one mean-value k-point, away from Γ, VASP relaxed ten defect structures with PBEsol, and then, with r²SCAN+rVV10, the best at each charge that the defect held. A relaxation stops, often at its first step in the second functional, once it is predicted to gain under 4 meV more in the first or 8 meV in the second, and that gain is counted. One that runs out of steps may have up to 50 meV left. The size correction (after Kumagai and Oba) uses a static permittivity of 18 to 35 by axis. Of three sites it is on the one that is lowest at a charge of +1, by 0.17 and 0.47 eV in PBEsol. Its other charges were started only there, and on another site its levels may differ.", "VASP then ran HSE06 on two of the defect's structures and on the perfect cell, with the atoms held. Those are the states that were stable in r²SCAN or might become so, and the hybrid hasn't tested any other charge. The valence-band top is the perfect cell's highest level, moved by r²SCAN's step from its k-point to the true top, and the gap of 2.2 eV is HSE06's by our DFT code. These values leave out spin–orbit coupling, which narrows the ground state's gap by 0.32 eV.", "As the Fermi level rises through the gap, the defect's charge goes from +1 to 0. (+1/0) is shallow: no deeper state of its electron was found, and a hydrogen-like model with a calculated band mass of 0.39 free-electron masses binds it by under 0.01 eV. No negative state was found to be stable in the gap.", "Counting from the valence-band top, the study from r²SCAN+rVV10's energies, in the same gap, has (+1/0) shallow, under 0.01 eV from the conduction-band bottom by a hydrogen-like model.", "At a charge of +1, it has 3 In at 2.29 to 2.44 Å, where S had 3 In at 2.56 to 2.60 Å and 1 Bi at 3.02 Å (of which 1 Bi is now 3.64 Å away), and lies 0.5 Å off the site.", "In HSE06 some of the charge is in a band at a charge of 0, so that state is left out.", "At a charge of −1 the extra electrons spread widely from each of the search's usual starting structures that settled in PBEsol, whose conduction band lies too low. So four distorted starting structures were relaxed again at a k-point where that band lies 0.24 eV higher. None gave a settled structure with those electrons localised in the gap. A DX centre isn't ruled out.", "These further numbers aren't settled. A state at a charge of 0 isn't counted, since some of the charge is in a band. If it is counted, then by HSE06's own states, at +1 and 0, (+1/0) lies 0.39 eV inside the conduction band. The energy of so spread an electron depends on the cell. At its one k-point, the perfect crystal's lowest empty level lies 0.58 eV above the conduction-band bottom, and the electron gains up to 0.09 eV by exchange with itself.", "The remaining notes are on the crystal's structure and ground state.", "Learned potentials relaxed some other structures of this formula and put them higher, and DFT didn't calculate them, so one may still be lower."]}, "run_times": {"this_property": ["Our DFT code, r²SCAN single point, 2 runs (20 atoms): 10 s (20 k-points) and 20 s (84 k-points) on 4 vCPUs (AMD EPYC).", "Our DFT code, r²SCAN single point with band energies, 2 runs (20 atoms, 20 k-points): 10 s (bands at 32 k-points) and 13 s (bands at 67 k-points) on 16 vCPUs (AMD EPYC).", "Our DFT code, r²SCAN single point with band energies, 3 runs (20 atoms): from 15 s (20 k-points, bands at 10 k-points) to 16 s (20 k-points, bands at 17 k-points) on 4 vCPUs (AMD EPYC), summing to 46 s.", "Our DFT code, HSE06 single point with band energies (20 atoms, 24 k-points, bands at 3 k-points): 90 s on 32 vCPUs (AMD EPYC).", "Our DFT code, r²SCAN DFPT Γ-point phonons, permittivity and Born charges with their ground state (20 atoms, 36 k-points, further k-points of its own for the field's response): 70 s on 16 vCPUs (AMD EPYC).", "pydefect, finite-size charge corrections, 13 runs: 2 to 4 s each on 4 vCPUs (AMD EPYC), summing to 34 s.", "Its runs, timed or not, include those on the perfect crystal, and the semilocal search for the defect's structures."]}}